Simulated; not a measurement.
{"material": "amorphous SiO₂/largely crystalline HfO₂ with an oxide layer of 50% Al and 50% Ho, at 10.9×10¹⁴ cations/cm²", "family": "thinner and thicker dipole layers between amorphous silica and largely crystalline hafnia", "design": {"dopant": "Al", "codopant": "Ho", "share": 50, "cations": 12}, "added_cations_1e14_per_cm2": {"Al": 5.44, "Ho": 5.44}, "method": "Learned potentials made this structure. NEP89 quenched the two films, and PET-MAD relaxed them, and then, with every mass set to 25 u, melted the middle of the stack at 5000 K, held it at 3200 K for 4.5 ps, cooled it to 1400 K in 9 ps and then to 100 K, and relaxed it. r²SCAN in our DFT code at 500 eV (PAW, Γ point, dipole correction) then relaxed it for up to 12 steps, towards 0.12 eV/Å. Atoms tagged 0 stayed where the potentials put them, and those tagged 2 moved as one body. The undoped stacks' and crystalline oxides' values were calculated beforehand in our DFT code, with the same PAW files. A threshold shift is the vacuum step of a blank, which is the same stack with a layer of HfO₂, less this stack's. The learned potential is poor for open 4f shells, so it melted Y in place of Ho, and only the DFT relaxation tells the two apart. There Ho is trivalent, with its 4f electrons held in the core, so their levels are left out of the gap. The blank's layer has as many cations as this one. What HSE06 adds to the blank is taken from a blank with eight. No cell was tested for whether bonds still join the silica to the hafnia.", "check_against_measurements": "At this dose the method failed its check. With La, Al and Y, mean shifts from the blank were 0.37 V off, where predicting no shift gives 0.29, though the three came out in the measured order. From the stack with no layer, which wasn't the check's zero, they were 0.20 V off. The measured values were interpolated or scaled from other doses, and the other elements and quantities are unchecked at this one. Measured with Al alone, in other stacks: +40 mV for each 10¹⁴/cm² (Suarez-Segovia et al., IEEE Electron Device Letters), and +0.12 V for 0.56 nm of its oxide (Zheng et al., IEEE Transactions on Electron Devices, 2022). No measured shift was compared for Ho.", "limits": "There is no silicon channel, gate metal or fixed charge, and the layer was put at the interface by hand. The potentials have no explicit long-range electrostatics. PET-MAD's energies favour large dipoles more than r²SCAN's do, so it probably exaggerates differences between layers. The slab's free faces can set its gap. The melt's height is fixed by an assumed volume for each oxide, which the added thickness mostly repeats.", "note": "This is one small glass. Its step scatters from glass to glass by 0.6 to 1.2 V, depending on the layer, so only the mean of many is a prediction. A state's shares are as our DFT code divides it among the atoms, and another division would give other shares.", "caution": "Some of these results are doubtful; see the notes after them.", "zero_of_the_shifts": "The blank only adds HfO₂ to HfO₂, which should shift nothing, yet its vacuum step lies 0.41 ± 0.05 V from that of the stack with no layer, for an unknown cause. So the zero of these shifts is unsure by about that much, and those from the blank were mostly more negative than the measured ones. This layer's mean shift is negative from the blank and positive from the stack with no layer, so the calculation doesn't show which way it moves a threshold.", "threshold_shift_of_all_cells_V": {"mean": -0.282, "standard_error": 0.087, "cells": 128, "mean_from_the_stack_with_no_layer": 0.128}, "r2SCAN": {"vacuum_step_hafnia_less_silica_eV": -3.145, "slab_gap_eV": 3.611, "highest_filled_state_shares": {"O": 0.96, "Si": 0.03, "Hf": 0.0, "Al": 0.0, "Ho": 0.0}, "lowest_empty_state_shares": {"O": 0.39, "Si": 0.0, "Hf": 0.61, "Al": 0.0, "Ho": 0.0}, "threshold_shift_V": 1.792, "largest_force_left_eV_per_angstrom": 0.079, "dopants": {"Al": {"effective_coordination_number": 3.92, "oxygen_bond_angstrom": 1.765, "share_of_its_oxygens_on_Si": 0.55, "share_of_its_oxygens_on_Hf": 0.27}, "Ho": {"effective_coordination_number": 5.7, "oxygen_bond_angstrom": 2.282, "share_of_its_oxygens_on_Si": 0.26, "share_of_its_oxygens_on_Hf": 0.59}}, "Si_O_Si_bridges": 41, "oxygens_on_one_Si": 14, "O_O_bonds": 0}, "structure_from_the_learned_potentials": {"cell_angstrom": [10.5, 10.5, 30.0], "elements": "O O O O Si Si O Si Si Si Si O O Si O O O O Si O O O Si O O O Si Si O Si Si Si Si O O O O Si O O O Si O Si O O O O Si O O O O O O Si Si O Si O O O O O Si O O O O Si O O Hf O O O O O O O O O O O O O O Hf O Hf O Hf O O Hf O O O O O Hf Hf O Hf O O O O O Hf O Hf Hf Hf O Hf O Hf O Hf O O O O O O Hf Hf Hf O Hf O O O Hf Hf Hf O O O O Hf Hf O Al Ho Al Ho Al Al O O O O Ho O O Al O O Ho O Ho O O O O O O Ho O Al O O", "tags": "111001101011111101001001001001000101011101111011100000110100111010100101112111121122211222112212121121212222222112221212121211122212112121121112111111111111111111111111111111", "positions_angstrom": [[1.591, 2.482, 9.369], [9.052, 6.565, 15.75], [8.832, 6.996, 18.766], [1.158, 9.436, 7.33], [10.282, 9.322, 8.136], [6.14, 8.382, 13.436], [1.935, 1.598, 12.07], [3.871, 9.848, 6.644], [1.048, 2.289, 10.923], [7.702, 5.45, 6.596], [4.085, 0.089, 9.524], [4.198, 6.609, 10.839], [0.984, 3.924, 11.133], [8.82, 6.85, 14.122], [2.237, 7.534, 12.156], [8.208, 1.296, 14.139], [6.388, 6.367, 6.396], [8.081, 10.409, 10.327], [8.786, 3.986, 8.989], [4.925, 8.612, 6.474], [10.293, 4.594, 8.892], [4.45, 1.598, 8.966], [5.206, 7.167, 7.157], [5.508, 10.063, 10.088], [5.641, 7.363, 8.722], [8.546, 9.056, 5.556], [3.627, 6.754, 12.318], [4.771, 2.083, 7.452], [7.656, 3.997, 5.861], [1.175, 4.096, 9.48], [1.164, 9.407, 5.718], [3.706, 4.853, 8.052], [9.131, 0.048, 5.959], [4.928, 4.868, 9.129], [3.899, 6.18, 7.117], [8.339, 3.801, 10.495], [9.299, 10.493, 7.589], [6.954, 2.015, 13.337], [5.811, 1.75, 14.546], [4.787, 7.561, 13.206], [9.624, 7.906, 7.676], [6.701, 10.288, 11.127], [3.292, 5.412, 13.209], [4.871, 0.429, 14.502], [4.028, 0.446, 13.147], [0.422, 7.996, 5.31], [3.059, 10.282, 10.784], [6.67, 5.896, 10.944], [5.483, 6.196, 9.921], [3.931, 3.467, 7.221], [6.352, 2.299, 7.32], [4.395, 0.877, 6.409], [0.125, 0.099, 5.253], [2.744, 9.601, 5.46], [8.606, 5.73, 13.025], [9.621, 10.483, 10.81], [9.46, 7.758, 6.04], [10.098, 7.804, 13.825], [7.792, 2.586, 6.667], [8.871, 6.288, 5.82], [7.076, 3.527, 12.951], [6.522, 1.086, 12.08], [6.76, 8.987, 12.103], [8.246, 1.367, 5.677], [2.667, 0.183, 12.314], [8.867, 2.793, 7.878], [10.145, 1.518, 10.766], [2.251, 5.004, 8.751], [7.91, 5.144, 8.201], [2.554, 5.412, 14.668], [3.472, 9.816, 8.232], [10.44, 9.54, 9.745], [1.946, 2.684, 18.635], [1.312, 6.42, 17.268], [1.454, 9.538, 24.744], [8.174, 9.296, 17.531], [8.629, 1.008, 18.909], [6.108, 1.21, 19.854], [5.599, 6.133, 20.788], [6.696, 6.039, 24.747], [4.239, 7.816, 16.572], [3.658, 10.495, 18.85], [1.768, 7.787, 22.928], [9.512, 9.542, 24.695], [9.508, 6.047, 24.702], [5.626, 9.529, 20.851], [1.184, 4.552, 14.806], [5.549, 0.79, 24.316], [4.299, 4.297, 22.734], [8.141, 6.043, 23.225], [3.065, 9.531, 21.095], [4.56, 7.839, 20.583], [4.298, 0.79, 22.73], [7.024, 4.292, 22.932], [7.102, 6.025, 19.352], [7.023, 0.791, 22.931], [3.076, 6.044, 21.088], [4.254, 6.05, 24.693], [8.365, 6.07, 21.115], [0.423, 6.033, 20.762], [5.553, 4.291, 24.319], [4.38, 0.65, 20.665], [7.023, 7.791, 22.934], [4.313, 4.464, 20.651], [1.772, 0.79, 22.927], [9.551, 0.791, 22.741], [9.51, 2.541, 24.696], [6.697, 9.541, 24.747], [1.769, 4.294, 22.922], [2.886, 9.539, 23.211], [4.256, 9.542, 24.684], [9.976, 0.91, 20.548], [1.874, 9.477, 19.342], [0.306, 0.789, 24.322], [9.55, 4.294, 22.742], [5.548, 7.79, 24.32], [8.468, 2.576, 21.069], [0.307, 4.29, 24.323], [1.051, 0.833, 18.976], [0.304, 7.788, 24.326], [3.127, 7.728, 19.136], [1.453, 6.036, 24.746], [0.4, 9.637, 20.825], [1.453, 2.543, 24.739], [5.903, 4.08, 19.465], [0.562, 2.62, 20.664], [7.345, 2.655, 19.215], [2.889, 6.041, 23.214], [8.139, 9.541, 23.224], [4.256, 2.542, 24.684], [9.883, 4.271, 20.649], [6.697, 2.541, 24.743], [1.674, 9.112, 17.003], [3.216, 4.593, 18.92], [8.141, 2.541, 23.222], [9.687, 7.754, 20.576], [2.888, 2.542, 23.209], [3.455, 2.536, 20.898], [6.531, 5.801, 17.415], [9.551, 7.788, 22.741], [0.554, 7.969, 19.073], [1.792, 6.127, 19.242], [7.066, 9.844, 19.275], [4.298, 7.79, 22.732], [2.551, 7.563, 16.563], [8.086, 1.012, 16.47], [1.277, 8.036, 13.471], [9.627, 5.024, 17.197], [4.501, 0.734, 17.483], [9.75, 0.469, 13.872], [5.796, 9.576, 14.556], [1.811, 9.792, 13.454], [6.817, 2.651, 17.307], [8.368, 9.444, 20.832], [9.977, 8.289, 16.955], [9.906, 10.193, 15.529], [8.534, 4.35, 19.076], [0.47, 3.062, 15.336], [1.473, 2.366, 16.712], [2.102, 7.082, 14.847], [1.608, 0.371, 15.672], [6.063, 10.462, 17.429], [4.998, 4.174, 17.19], [6.195, 7.941, 19.038], [0.647, 4.319, 18.79], [0.477, 1.685, 14.278], [3.894, 2.341, 17.89], [7.302, 7.633, 14.322], [9.446, 3.171, 16.21], [6.247, 7.954, 16.678], [3.614, 5.008, 15.805], [7.692, 4.762, 11.831], [9.754, 10.102, 12.369], [3.891, 0.478, 15.803]]}, "structure_after_r2SCAN": {"cell_angstrom": [10.5, 10.5, 30.0], "elements": "O O O O Si Si O Si Si Si Si O O Si O O O O Si O O O Si O O O Si Si O Si Si Si Si O O O O Si O O O Si O Si O O O O Si O O O O O O Si Si O Si O O O O O Si O O O O Si O O Hf O O O O O O O O O O O O O O Hf O Hf O Hf O O Hf O O O O O Hf Hf O Hf O O O O O Hf O Hf Hf Hf O Hf O Hf O Hf O O O O O O Hf Hf Hf O Hf O O O Hf Hf Hf O O O O Hf Hf O Al Ho Al Ho Al Al O O O O Ho O O Al O O Ho O Ho O O O O O O Ho O Al O O", "tags": "111001101011111101001001001001000101011101111011100000110100111010100101112111121122211222112212121121212222222112221212121211122212112121121112111111111111111111111111111111", "positions_angstrom": [[1.569, 2.495, 9.344], [8.919, 6.672, 15.593], [8.736, 7.227, 18.438], [1.158, 9.436, 7.33], [10.282, 9.322, 8.136], [6.055, 8.41, 13.241], [2.088, 1.693, 12.007], [3.871, 9.848, 6.644], [1.092, 2.326, 10.914], [7.702, 5.45, 6.596], [4.073, 0.097, 9.485], [4.078, 6.67, 10.681], [1.001, 3.952, 11.122], [8.729, 6.898, 13.96], [2.108, 7.723, 11.946], [8.167, 1.418, 13.897], [6.388, 6.367, 6.396], [8.09, 10.5, 10.223], [8.786, 3.986, 8.989], [4.925, 8.612, 6.474], [10.28, 4.609, 8.906], [4.45, 1.598, 8.966], [5.206, 7.167, 7.157], [5.487, 10.038, 10.019], [5.641, 7.363, 8.722], [8.546, 9.056, 5.556], [3.466, 6.889, 12.122], [4.771, 2.083, 7.452], [7.656, 3.997, 5.861], [1.168, 4.108, 9.465], [1.164, 9.407, 5.718], [3.706, 4.853, 8.052], [9.131, 0.048, 5.959], [4.925, 4.857, 9.136], [3.899, 6.18, 7.117], [8.302, 3.808, 10.488], [9.299, 10.493, 7.589], [6.872, 2.102, 13.147], [5.775, 1.749, 14.37], [4.654, 7.683, 12.997], [9.624, 7.906, 7.676], [6.698, 10.359, 10.995], [3.066, 5.544, 12.974], [4.851, 0.423, 14.328], [4.096, 0.315, 12.938], [0.422, 7.996, 5.31], [2.989, 10.28, 10.676], [6.576, 5.966, 10.968], [5.428, 6.218, 9.893], [3.931, 3.467, 7.221], [6.352, 2.299, 7.32], [4.395, 0.877, 6.409], [0.125, 0.099, 5.253], [2.744, 9.601, 5.46], [8.63, 5.727, 12.912], [9.62, 10.51, 10.741], [9.46, 7.758, 6.04], [9.988, 7.895, 13.725], [7.792, 2.586, 6.667], [8.871, 6.288, 5.82], [6.91, 3.642, 12.878], [6.474, 1.204, 11.87], [6.777, 9.085, 12.005], [8.246, 1.367, 5.677], [2.674, 0.205, 12.192], [8.867, 2.793, 7.878], [10.192, 1.531, 10.829], [2.251, 5.004, 8.751], [7.91, 5.144, 8.201], [2.372, 5.564, 14.448], [3.472, 9.816, 8.232], [10.455, 9.548, 9.737], [1.93, 2.877, 18.314], [1.226, 6.586, 16.972], [1.34, 9.756, 24.369], [8.078, 9.479, 17.202], [8.541, 1.206, 18.552], [6.017, 1.443, 19.495], [5.498, 6.348, 20.42], [6.583, 6.258, 24.371], [4.155, 7.991, 16.27], [3.564, 10.706, 18.498], [1.655, 8.006, 22.552], [9.398, 9.761, 24.319], [9.394, 6.265, 24.326], [5.53, 9.76, 20.493], [0.965, 4.752, 14.658], [5.435, 1.008, 23.94], [4.185, 4.516, 22.359], [8.027, 6.262, 22.85], [2.974, 9.75, 20.73], [4.48, 8.062, 20.209], [4.185, 1.009, 22.354], [6.911, 4.51, 22.556], [7.018, 6.23, 18.989], [6.91, 1.01, 22.555], [2.982, 6.25, 20.729], [4.141, 6.268, 24.317], [8.258, 6.267, 20.758], [0.315, 6.236, 20.436], [5.439, 4.51, 23.943], [4.293, 0.875, 20.293], [6.909, 8.01, 22.558], [4.24, 4.682, 20.273], [1.658, 1.008, 22.552], [9.437, 1.01, 22.365], [9.397, 2.76, 24.32], [6.584, 9.76, 24.372], [1.656, 4.512, 22.546], [2.773, 9.758, 22.836], [4.142, 9.761, 24.309], [9.881, 1.106, 20.191], [1.776, 9.68, 18.986], [0.192, 1.008, 23.946], [9.436, 4.512, 22.366], [5.435, 8.009, 23.944], [8.357, 2.808, 20.702], [0.193, 4.509, 23.947], [0.976, 1.053, 18.655], [0.19, 8.007, 23.95], [3.041, 7.934, 18.782], [1.339, 6.255, 24.37], [0.304, 9.838, 20.47], [1.34, 2.762, 24.363], [5.854, 4.28, 19.141], [0.448, 2.806, 20.387], [7.277, 2.875, 18.83], [2.776, 6.26, 22.838], [8.025, 9.76, 22.848], [4.142, 2.761, 24.308], [9.792, 4.464, 20.294], [6.584, 2.76, 24.367], [1.571, 9.27, 16.73], [3.18, 4.825, 18.554], [8.027, 2.76, 22.846], [9.586, 7.953, 20.214], [2.774, 2.761, 22.834], [3.337, 2.754, 20.505], [6.362, 6.019, 17.103], [9.438, 8.007, 22.366], [0.474, 8.146, 18.75], [1.708, 6.328, 18.936], [6.984, 10.063, 18.93], [4.184, 8.008, 22.356], [2.476, 7.742, 16.294], [8.0, 1.174, 16.176], [1.137, 8.191, 13.266], [9.71, 5.126, 16.852], [4.448, 0.955, 17.173], [9.693, 0.58, 13.668], [5.789, 9.582, 14.43], [1.752, 9.914, 13.348], [6.721, 2.851, 16.949], [8.278, 9.673, 20.497], [9.87, 8.437, 16.646], [9.856, 10.358, 15.329], [8.49, 4.567, 18.675], [0.381, 3.163, 15.056], [1.451, 2.53, 16.404], [1.988, 7.235, 14.609], [1.539, 0.519, 15.43], [5.999, 10.679, 17.114], [4.936, 4.373, 16.838], [6.111, 8.157, 18.711], [0.623, 4.49, 18.516], [0.417, 1.808, 13.999], [3.863, 2.554, 17.586], [7.176, 7.589, 14.107], [9.39, 3.235, 15.978], [6.166, 8.132, 16.384], [3.451, 5.12, 15.54], [7.627, 4.811, 11.759], [9.704, 10.055, 12.282], [3.796, 0.576, 15.552]]}, "notes_on_the_results": {"known_limit": "Where our DFT code holds a lanthanide's 4f shell in the core, it uses pslibrary's PAW files with an added f projector. That projector was set by agreement with VASP, so a repeat in VASP isn't wholly independent. "}, "run_times": ["melt and quench of 2 cells with the learned potential PET-MAD, 64 runs (174 atoms): 2,247 to 5,195 s each on 4 vCPUs (AMD EPYC, Intel Xeon).", "r²SCAN relaxation in our DFT code, 128 runs (174 atoms): 154 to 872 s each on 16 vCPUs (AMD EPYC, Intel Xeon).", "HSE06 single point in our DFT code, 4 runs (174 atoms): 819 to 1,365 s each on 16 vCPUs (AMD EPYC, Intel Xeon)."]}